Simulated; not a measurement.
{"formula": "Gd11Y5O24", "space_group": "C2", "property": "surface energy and band edges", "of": {"face": "(2 1 -1)", "terminations": ["3 O, with 3 O at 0.22 Å, 3 O at 0.39 Å, 3 O at 0.51 Å and 6 Gd at 0.85 Å beneath it as cut", "3 O, with 3 O at 0.24 Å, 3 O at 0.39 Å, 3 O at 0.53 Å and Gd5Y at 0.86 Å beneath it as cut"]}, "method": {"name": "r²SCAN on a slab, with HSE06 for the band edges that are marked so", "program": "dft", "known_error": "Magnets with a gap are untested, and on ten faces of other crystals ionisation energies were on average 0.8 eV too low in r²SCAN and 0.4 eV off in HSE06, and up to 1.7 and 1.1 too low."}, "notes": ["The slab was started in the crystal's magnetic order, and no other was tried at the face.", "The band edges are the crystal's own, and leave out the face's states in the gap, which either side may hold.", "The moments are sizes, for each element's outermost atoms, however deep those lie. Each is within a sphere whose radius is about 0.4 of its atom's shortest bond, so a change in that bond at the face changes the value by that alone.", "The cut breaks 8.0 Gd–O (2.29 to 2.37 Å) and 4.0 Y–O (2.26 to 2.34 Å) bonds per nm², for the two new faces together.", "The slab's two sides differ, so its energy and stress are their means, and any pair of numbers is in the order of the terminations.", "The slab's atoms weren't shaken in DFT, so any distortion that orders the orbitals at the face may have been missed. In our tests with a U on six faces whose ions have a choice of orbitals, shaking lowered two surface energies, by 12 and 23%.", "The slab is bare and stoichiometric. A learned potential (PET-OMat, with Tb for Gd) chose its cut and starting positions, from which r²SCAN relaxed it, with its middle held. A reconstruction may have been missed.", "The remaining notes are on the crystal's structure and ground state.", "The gap in r²SCAN is typically 20 to 30% too narrow, by our tests.", "r²SCAN can choose the wrong magnetic order, or give one to a crystal that really has none."], "values": {"mean_surface_energy_J_per_m2": 1.01, "ionisation_energy_eV": [5.89, 5.87], "electron_affinity_eV": [1.78, 1.76], "ionisation_energy_hse06_eV": [6.67, 6.65], "electron_affinity_hse06_eV": [1.38, 1.36], "filled_surface_states_above_valence_top_eV": 0.46, "empty_surface_states_below_conduction_bottom_eV": 0.35, "mean_tensile_surface_stress_averaged_over_directions_N_per_m": 0.7, "outer_atoms_move_out_from_slab_middle_A": [{"O": -0.09}, {"O": -0.1}], "moment_within_spheres_of_topmost_atoms_μB": [{"Gd": 6.82}, {"Gd": 6.81}], "their_moment_within_spheres_in_the_crystal_μB": [{"Gd": 6.85}, {"Gd": 6.85}]}, "structure": {"cell": {"a": 15.182, "b": 10.738, "c": 10.741, "beta": 134.95}, "sites": [["Gd", "2a", 0, -0.0003, 0], ["Gd", "2a", 0, 0.5, 0], ["Gd", "2b", 0, 0.4355, 0.5], ["Gd", "4c", 0.2173, 0.9673, 0.4679], ["Gd", "4c", 0.2181, 0.4677, 0.9682], ["Gd", "4c", 0.2495, 0.217, 0.7171], ["Gd", "4c", 0.2498, 0.7182, 0.7816], ["Y", "2b", 0, 0.9346, 0.5], ["Y", "4c", 0.0005, 0.217, 0.7499], ["Y", "4c", -0.0002, 0.7181, 0.2502], ["O", "4c", 0.0962, 0.0871, 0.4871], ["O", "4c", 0.0976, 0.3463, 0.9868], ["O", "4c", 0.0978, 0.5892, 0.7084], ["O", "4c", 0.0978, 0.8463, 0.2086], ["O", "4c", 0.1279, 0.8588, 0.7786], ["O", "4c", 0.1288, 0.0783, 0.9769], ["O", "4c", 0.1287, 0.3563, 0.4761], ["O", "4c", 0.1288, 0.5782, 0.2814], ["O", "4c", 0.1375, 0.816, 0.5175], ["O", "4c", 0.1394, 0.6204, 0.0179], ["O", "4c", 0.1396, 0.1202, 0.2616], ["O", "4c", 0.1396, 0.3155, 0.7608]], "relaxed_in": "r²SCAN", "starting_structure": "a guess, made by putting other elements into another crystal's structure, and relaxing or resizing it with learned potentials", "slab": {"atoms": 240, "thickness_A": 18.6, "surface_cell": {"a": 15.19, "b": 15.19, "gamma": 60.1}}}, "ground_state": {"method": "r²SCAN", "program": "dft", "energy_above_hull_meV_per_atom": 0, "magnetic_order": "ferrimagnetic"}, "run_times": {"this_property": ["The learned potential PET-OMat, first guess at the structure, which DFT may not use (40 atoms): 12 s on 4 vCPUs (Intel Xeon).", "The learned potential PET-OMat, screening and relaxations of candidate slabs, 4 runs: from 62 s (at most 96 atoms, 1 face) to 3.0 min (at most 96 atoms, 7 faces) on 16 vCPUs (Intel Xeon), summing to 8.5 min.", "r²SCAN single point, 23 runs (spin-polarised): from 51 s (40 atoms, 36 k-points) to 6.4 min (120 atoms, 9 k-points, cell with vacuum) on 16 vCPUs, summing to 73 min.", "r²SCAN relaxation in a fixed cell, 9 runs (4 k-points, spin-polarised, cell with vacuum): from 59 s (80 atoms, 5 steps) to 9.3 min (160 atoms, 5 steps) on 16 vCPUs, summing to 37 min.", "r²SCAN relaxation in a fixed cell (240 atoms, 4 k-points, spin-polarised, cell with vacuum, 5 steps): 9.0 min on 32 vCPUs (Intel Xeon).", "r²SCAN single point with band energies (240 atoms, 4 k-points, bands at 14 k-points, spin-polarised, cell with vacuum): 19 min on 32 vCPUs (Intel Xeon).", "r²SCAN single point with band energies, 6 runs (spin-polarised): from 13 s (40 atoms, 16 k-points, bands at 1 k-point) to 13 min (120 atoms, 9 k-points, bands at 14 k-points, cell with vacuum) on 16 vCPUs, summing to 33 min.", "HSE06 single point with band energies (40 atoms, 2×2×2 k-mesh, bands at 1 k-point, spin-polarised): 72 s on 32 vCPUs (AMD EPYC).", "HSE06 single point, 5 runs (spin-polarised, cell with vacuum): from 3.1 min (80 atoms, 4 k-points) to 9.9 min (160 atoms, 1 k-point) on 16 vCPUs, summing to 36 min.", "Together these used 66 vCPU-hours.", "These runs were for 5 cuts of its faces together."]}}